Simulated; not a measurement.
{"formula": "Te", "space_group": "R-3", "property": "Seebeck coefficient against doping and temperature", "of": {"carriers": "holes"}, "method": {"name": "Boltzmann equation at a constant relaxation time, on HSE06's bands with spin–orbit coupling, as our own script fitted them to its levels and r²SCAN's", "program": "The DFT code and BoltzTraP2 26.3.1", "known_error": "In our tests on 16 doped crystals with gaps under 1 eV in r²SCAN, it missed 66 measured coefficients by 20 μV/K in the median, and nine in ten by under 70."}, "notes": ["BoltzTraP2 interpolated the bands from 796 k-points that symmetry leaves distinct, and misses further points near the edges by about 8 meV.", "Each mass is that of one parabolic band with as many holes and the same conductivity or Seebeck coefficient. Those are of the holes alone, and count the undoped crystal's own among them.", "The values without an axis are for grains of all orientations side by side.", "While one sign of carrier conducts, the coefficient depends on how the relaxation time changes with energy, and not on its length. The second set of values has scattering in proportion to the density of states, which in doped crystals missed measurements by more, nearly always falling short, and sometimes had the wrong sign.", "The highest power factor is sought among the dopings of 10¹⁷ to 10²¹ per cm³ that give the coefficient the carriers' own sign, and leave the Fermi level within 0.5 eV of the gap.", "Doping only moves the Fermi level in the static crystal's bands, which is crude at 10²¹ per cm³. Phonon drag and polarons are left out, and whether the crystal can be so doped or so heated isn't calculated.", "The remaining notes are on the crystal's structure and ground state.", "Without spin–orbit coupling, a narrow gap in r²SCAN+rVV10 of a compound of Sb, Te, Hg or Tl can be too wide as well as too narrow."], "caution": "Some of these results are doubtful; see the notes after them.", "values": {"net_doping_per_cm3": [1e+18, 1e+19, 1e+20, 1e+21], "seebeck_coefficient_microvolt_per_K": {"300 K": [542, 348, 182, 72], "600 K": [664, 475, 284, 116], "900 K": [167, 476, 331, 146]}, "seebeck_coefficient_with_scattering_by_density_of_states_microvolt_per_K": {"300 K": [446, 251, 81, 42], "600 K": [555, 372, 187, 74], "900 K": [38, 380, 255, 104]}, "seebeck_coefficient_by_axis_microvolt_per_K": {"a": {"300 K": [542, 348, 183, 73], "600 K": [665, 476, 285, 117], "900 K": [188, 480, 332, 146]}, "c": {"300 K": [539, 344, 178, 68], "600 K": [656, 469, 278, 111], "900 K": [51, 451, 325, 140]}}, "conductivity_over_relaxation_time_1e18_per_ohm_m_s": {"300 K": [0.13, 1.3, 12, 87], "600 K": [0.1, 1.0, 9.6, 78], "900 K": [0.35, 0.9, 8.1, 70]}, "conductivity_over_relaxation_time_by_axis_1e18_per_ohm_m_s": {"a": {"300 K": [0.17, 1.7, 15, 110], "600 K": [0.13, 1.3, 12, 100], "900 K": [0.45, 1.2, 11, 91]}, "c": {"300 K": [0.056, 0.56, 5.0, 34], "600 K": [0.041, 0.41, 3.9, 31], "900 K": [0.16, 0.36, 3.2, 27]}}, "undoped_seebeck_coefficient_microvolt_per_K": {"600 K": 28, "900 K": 42}, "undoped_seebeck_coefficient_with_scattering_by_density_of_states_microvolt_per_K": {"600 K": -191, "900 K": -68}, "undoped_seebeck_coefficient_by_axis_microvolt_per_K": {"a": {"600 K": 47, "900 K": 65}, "c": {"600 K": -79, "900 K": -79}}, "undoped_conductivity_over_relaxation_time_1e18_per_ohm_m_s": {"600 K": 0.014, "900 K": 0.34}, "undoped_conductivity_over_relaxation_time_by_axis_1e18_per_ohm_m_s": {"a": {"600 K": 0.018, "900 K": 0.43}, "c": {"600 K": 0.0063, "900 K": 0.16}}, "undoped_carriers_of_each_sign_per_cm3": {"600 K": 7.1e+16, "900 K": 2.2e+18}, "fermi_level_below_the_valence_band_top_eV": {"300 K": [-0.09, -0.03, 0.04, 0.16], "600 K": [-0.26, -0.14, -0.02, 0.15], "900 K": [-0.38, -0.28, -0.1, 0.12]}, "conductivity_mass_in_electron_masses": {"300 K": [0.21, 0.21, 0.24, 0.33], "600 K": [0.28, 0.28, 0.29, 0.36], "900 K": [0.34, 0.34, 0.35, 0.4]}, "seebeck_mass_in_electron_masses": {"300 K": [1.5, 1.5, 1.8, 2.5], "600 K": [2.0, 2.0, 2.1, 2.2], "900 K": [2.0, 2.0, 2.0, 1.9]}, "highest_power_factor_over_relaxation_time_1e10_W_per_m_K2_s": {"300 K": 54, "600 K": 120, "900 K": 150}, "doping_at_that_power_factor_per_cm3": {"300 K": 5e+20, "600 K": 5e+20, "900 K": 7e+20}, "seebeck_coefficient_at_that_power_factor_microvolt_per_K": {"300 K": 108, "600 K": 159, "900 K": 176}, "gap_of_these_bands_eV": 0.77}, "structure": {"cell": {"a": 12.228, "c": 4.813}, "sites": [["Te", "18f", 0.0377, 0.2191, 0.1476]], "relaxed_in": "r²SCAN+rVV10", "starting_structure": "a calculated one from the Alexandria database"}, "ground_state": {"method": "r²SCAN+rVV10", "program": "dft", "energy_above_hull_meV_per_atom": 27, "magnetic_order": "none"}, "notes_on_the_results": {"notes": ["The bands are r²SCAN's, corrected by a fit to HSE06's own levels at 43 k-points. Near the edges the fit misses a point that is left out of it by about 7 meV, on average.", "The bands have a gap of 0.77 eV, against a gap of 0.57 eV in r²SCAN with spin–orbit coupling. HSE06 was made self-consistent on a thin k-mesh, which can widen a narrow gap by about 0.05 eV.", "Within 0.3 eV of their top, the valence bands have maxima at a point near k = (0.38, −0.31, 0.12) (6 valleys). Here k is in the reciprocal axes of the conventional cell. Valleys with a barrier of under 15 meV between them count as one.", "The undoped crystal's own electrons and holes change the coefficient by 10 μV/K or more up to 10¹⁹ per cm³ at 900 K, and the second set's often at heavier doping and lower temperature too. Those values hang on the gap, and on giving electrons and holes the same relaxation time.", "The undoped values hang on the gap, and the coefficient above all on the assumption that electrons and holes have the same relaxation time. At 600 and 900 K the two sets disagree even in its sign, so the bands alone don't settle it. At 600 K they hold only for a perfect crystal, since a real one's defects can outnumber so few carriers. At 300 K the gap is too wide for the sums to give them.", "The remaining notes are on the crystal's structure and ground state.", "The crystal lies 27 meV per atom above another structure of this formula, a measured one (COD 9008580) in space group P3_221, whose strongest bonds, judged by their lengths, form chains."]}, "run_times": {"this_property": ["r²SCAN single point, 2 runs (6 atoms): 6 s (54 k-points) and 9 s (200 k-points) on 4 vCPUs (AMD EPYC).", "r²SCAN single point with band energies, 6 runs (6 atoms, 112 k-points): from 7 s (bands at 23 k-points) to 18 s (bands at 135 k-points) on 4 vCPUs (AMD EPYC), summing to 63 s.", "r²SCAN+SOC single point with band energies, 11 runs (6 atoms, 112 k-points): from 5 s (bands at 5 k-points) to 35 s (bands at 137 k-points) on 16 vCPUs, summing to 3.8 min.", "Gaussian-process model of a hybrid's correction to the bands, 3 runs: 2 to 3 s each on 4 vCPUs (Intel Xeon), summing to 7 s.", "HSE06+SOC single point with band energies, 2 runs (6 atoms, 20 k-points, light settings): 97 s (bands at 16 k-points) and 2.1 min (bands at 21 k-points) on 16 vCPUs (AMD EPYC).", "BoltzTraP2, band interpolation and Boltzmann transport (6 atoms, 7 bands, 796 irreducible k-points): 22 s on 4 vCPUs (Intel Xeon).", "BoltzTraP2, band interpolation and search for valleys (6 atoms, 7 bands, 796 irreducible k-points): 22 s on 4 vCPUs (Intel Xeon).", "Together these used 2.1 vCPU-hours."]}}